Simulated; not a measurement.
{"step": "CH* → C* + H*", "face": "tetragonal MoSi₂(110)", "about": "Part of a network of reactions for the thermal atomic layer deposition of MoSi2 on itself. The slab was cut from the crystal at rev-vdW-DF2's lattice (a = 3.215, c = 7.867 Å), and is 6.8 Å thick, with its lowest 50% of atoms held and Mo and Si outermost. In rev-vdW-DF2 its surface energy is 8% above that of the lowest face that was tried, (112), at chemical potentials midway between those of the film's equilibria with its two neighbouring solids. In rev-vdW-DF2's tests of this slab with Cl, CO and an adatom, a finer k-mesh than the energies' moved an energy of adsorption by up to 0.005 eV (0.2%), a wider cell (where the site was the same) by 0.007 eV (0.3%), and more held layers by 0.04 eV (2.1%), where the percentages are of those energies' mean size. The film is taken to be this form of the crystal, though it may grow in another, or be amorphous.", "method": "Plane-wave PAW DFT in our DFT code. rev-vdW-DF2 made the structures and vibrations, from starts that learned potentials proposed, and r²SCAN+rVV10, optB88-vdW and RPBE are single points on those structures. optB88-vdW is close kin to rev-vdW-DF2, so their agreement shows little, and RPBE has no dispersion, so it binds large fragments too weakly. A star marks what is adsorbed. Each fragment is alone in its cell on a clean face, where a film that grows is crowded and rough. Energies are electronic, with no zero-point energy unless they say so. The slab is Mo28Si56, with its lowest 42 atoms held, in a cell of 1.25 nm² by 22.5 Å, with a dipole correction. Its k-mesh is 2×2 shifted for structures and 3×3 for energies, which are extrapolated from a Gaussian smearing of 0.2 eV. Each energy had a search for lower electronic states. rev-vdW-DF2's also tested for a magnet, and the other methods have spin only where it found one. Wavenumbers are with the slab held still, so by the reduced mass the stretch of a bond to one of its atoms is too low, by up to about half where that atom is much the lighter. Reactants and products are each at their lowest found, and apart, from runs that aren't among those timed here. Atoms count as bonded within 1.22 times the sum of their covalent radii plus 0.1 Å, and hollows of different stacking aren't told apart.", "search": "The learned potential PET-MAD began 18 scans and 40 guesses with the bonds half made, and refined the lowest, which it also tried at 24 other places. Another learned potential climbed from 32 copies of the lowest tops. DFT tried 1 of the lowest paths, and a lower one may exist. Moves between sites and conformers are taken to be faster than the step. One calculator jumped between all these structures, which is the likely cause of any warning on its trajectory's energy.", "known_errors": ["Against 15 barriers of small molecules on Ru, Rh, Ir and NiAl, derived from measurements (three are those of functionals that match molecular beams, one of them RPBE), the mean absolute error was 0.41 eV (46% of the mean size) in rev-vdW-DF2, 0.50 (55%) in r²SCAN+rVV10, 0.35 (39%) in optB88-vdW and 0.16 (18%) in RPBE. On average rev-vdW-DF2 put the 7 from the gas 0.56 eV (77%) too low, the 5 splittings on the surface 0.29 eV (31%) too low and the 3 recombinations 0.28 eV (22%) too high. In rev-vdW-DF2, 29 differences between them of over 0.2 eV (0.87 on average) were 58% off, and 86% had the right sign. So rev-vdW-DF2 missed our pass mark (0.2 eV and 25%, with differences under 50% off and 85% right in sign). RPBE met it. Trends between faces are barely tested. No measured case had a halogen, a precursor or a large ligand, or was on Mo or a silicide.", "A random 162 steps were searched again on PET-MAD alone, about three times as hard and from another seed. In rev-vdW-DF2 its top was over 0.1 eV lower (about 14% of a typical barrier) in 24, and that much higher in 11. Only 10 of the lower ones were converged saddles that lead to the products, and those were at most 0.5 eV lower.", "As a test of the program alone, VASP made r²SCAN+rVV10 single points on the same structures for 1099 steps of smaller fragments without spin. Its barriers differed from our DFT code's by a mean 0.004 eV (0.6% of their mean size), and by at most 0.03."], "outcome": "The top is a saddle that was converged on DFT's forces, with a negative curvature along its mode. DFT relaxations from its two sides gave the structures before and after it. Those could stop at 0.05 eV/Å, so either may be a shelf and no true minimum.", "top_above_the_reactants_eV": {"rev-vdW-DF2": 1.65, "r²SCAN+rVV10": 1.81, "optB88-vdW": 1.67, "RPBE": 1.73, "range": "0.16 eV, 9% of their mean size (0.16 eV without RPBE)"}, "reaction_energy_eV": {"rev-vdW-DF2": 0.88, "r²SCAN+rVV10": 0.98, "optB88-vdW": 0.86, "RPBE": 0.94, "range": "0.12 eV, 13% of their mean size (0.12 eV without RPBE)", "signs": "agree"}, "rates": {"about": "By transition-state theory, at kT/h over the highest in free energy of the top and the two sides, with no tunnelling, diffusion or count of equivalent paths. Where two fragments meet, a constant is per site, and is to be multiplied by both coverages. The adsorbate's atoms vibrate harmonically on a rigid slab, with imaginary modes and those under 50 cm⁻¹ raised to that, which understates the entropy of what is loosely bound.", "°C": [200, 300, 400], "forward": {"rev-vdW-DF2_zero_point_change_to_the_top_eV": -0.16, "rev-vdW-DF2_prefactor_over_the_top_at_300_°C_per_s": "1.4e+13", "log10_rate_constant_per_s": {"rev-vdW-DF2": [-2.7, 0.1, 2.1], "r²SCAN+rVV10": [-4.5, -1.3, 0.9], "optB88-vdW": [-3.0, -0.1, 1.9], "RPBE": [-3.6, -0.6, 1.5], "range": [1.8, 1.4, 1.2], "range_without_RPBE": [1.8, 1.4, 1.2]}}, "backward": {"rev-vdW-DF2_zero_point_change_to_the_top_eV": -0.02, "rev-vdW-DF2_prefactor_over_the_top_at_300_°C_per_s": "4.4e+12", "log10_rate_constant_per_s": {"rev-vdW-DF2": [4.7, 6.1, 7.1], "r²SCAN+rVV10": [4.0, 5.5, 6.6], "optB88-vdW": [4.2, 5.7, 6.7], "RPBE": [4.5, 5.9, 6.9], "range": [0.7, 0.6, 0.5], "range_without_RPBE": [0.7, 0.6, 0.5]}}}, "in_rev-vdW-DF2": {"apart": {"CH*": "C to 2 Mo and 2 Si", "C*": "C to 2 Mo and 2 Si", "H*": "H to 1 Mo"}, "along_the_path": {"before": {"eV_against_the_top_on_the_structures_mesh": -1.63, "parting_C1–H2_Å": 1.1, "bonded": "C to 2 Mo and 2 Si"}, "top": {"eV_against_the_top_on_the_structures_mesh": 0.0, "parting_C1–H2_Å": 1.73, "bonded": "C to 2 Mo and 2 Si; H to 1 Mo"}, "after": {"eV_against_the_top_on_the_structures_mesh": -0.51, "parting_C1–H2_Å": 3.03, "bonded": "C to 2 Mo and 2 Si; H to 1 Mo"}}, "at_the_top": {"bonds_to_the_slab_Å": {"C1–Si(s)": [1.8, 1.8], "C1–Mo(s)": [2.34, 2.37], "H2–Mo(s)": [1.82]}, "bader_charge_e": -2.08, "bader_charges_e": {"C1": -1.92, "H2": -0.15}, "work_function_eV": {"clean": 4.45, "with_it": 4.69}, "d_band_centre_of_the_bonded_atoms_when_clean_eV": -0.11, "largest_move_of_a_slab_atom_Å": 0.29, "wavenumbers_cm-1": "1043i 291 384 498 828 1461", "structure_Å": "C1 0.00 0.00 0.83; H2 -1.48 -0.40 1.63; Si(s) -0.43 1.53 -0.02; Si(s) 0.54 -1.50 -0.01; Mo(s) -2.03 -0.74 -0.07; Mo(s) 2.07 0.73 -0.07"}}, "run_times": ["a search for a fragment's poses with the learned potential PET-MAD (86 atoms): 83 s on 16 vCPUs (AMD EPYC).", "a search for a step's saddles with the learned potential PET-MAD (86 atoms): 701 s on 16 vCPUs (AMD EPYC).", "rev-vdW-DF2 search for a saddle and its ends in our DFT code, with the learned potential PET-MAD choosing the steps (86 atoms): 358 s on 16 vCPUs (AMD EPYC).", "rev-vdW-DF2 relaxation of a slab in our DFT code (84 atoms): 23 s on 16 vCPUs (AMD EPYC).", "rev-vdW-DF2 single point on a slab in our DFT code, with a search for lower electronic states, 3 runs (84 to 86 atoms): 35 to 482 s each on 16 vCPUs (AMD EPYC, Intel Xeon).", "r²SCAN+rVV10 single point on a slab in our DFT code, with a search for lower electronic states, 2 runs (84 to 86 atoms): 113 to 251 s each on 16 vCPUs (AMD EPYC, Intel Xeon).", "optB88-vdW single point on a slab in our DFT code, with a search for lower electronic states, 2 runs (84 to 86 atoms): 47 to 63 s each on 16 vCPUs (AMD EPYC, Intel Xeon).", "RPBE single point on a slab in our DFT code, with a search for lower electronic states, 2 runs (84 to 86 atoms): 65 to 101 s each on 16 vCPUs (AMD EPYC, Intel Xeon).", "searches for saddles and their ends with a learned potential, and not DFT (86 atoms): 19 s on one shared H100.", "rev-vdW-DF2 force constants of an adsorbate by finite differences in our DFT code (86 atoms): 172 s on 16 vCPUs (Intel Xeon)."]}